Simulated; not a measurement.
{"formula": "Ba2Zr7O16", "space_group": "R-3", "property": "point defect", "of": {"defect": "Zr on Ba's site"}, "method": {"name": "DD-RSH-CAM supercell at one k-point, with the atoms held where r²SCAN left them after a search in PBEsol, and corrected for its size", "program": "VASP 6.6.1, with our DFT code for the band gap and the permittivities, and pydefect 0.10.1 for the correction"}, "notes": ["Charges from +2 to 0 were calculated, in a supercell of 75 atoms whose images lie 9.8 Å apart. There, at one mean-value k-point, away from Γ, VASP relaxed ten defect structures with PBEsol, and then, with r²SCAN, the best at each charge that the defect held. A relaxation stops, often at its first step in the second functional, once it is predicted to gain under 4 meV more in the first or 8 meV in the second, and that gain is counted. One that runs out of steps may have up to 50 meV left. The size correction (after Kumagai and Oba) uses a static permittivity of 21 to 24 by axis.", "Where Zr has a partly filled d or f shell, its levels are less sure, since its structures and spins come from semilocal functionals, and a hybrid too can misplace such a shell.", "Only the nearest neighbours are listed, so longer bonds may be left out.", "The remaining notes are on the crystal's structure and ground state.", "The gap in r²SCAN is typically 20 to 30% too narrow, by our tests."], "caution": "Some of these results are doubtful; see the notes after them.", "values": {"host_band_gap_eV": 6.49, "stable_charges": [2, 1, 0], "further_charges_may_be_stable": true, "transition_levels": [{"charges": "+2/+1", "above_valence_band_eV": 5.34, "below_conduction_band_eV": 1.15}, {"charges": "+1/0", "above_valence_band_eV": null, "below_conduction_band_eV": null}]}, "structure": {"cell": {"a": 6.479, "c": 27.197}, "sites": [["Ba", "6c", 0, 0, 0.3337], ["Zr", "3a", 0, 0, 0], ["Zr", "18f", 0.0021, 0.3689, 0.8837], ["O", "6c", 0, 0, 0.2342], ["O", "6c", 0, 0, 0.4315], ["O", "18f", 0.0054, 0.2693, 0.9551], ["O", "18f", 0.0132, 0.2889, 0.1374]], "relaxed_in": "r²SCAN", "starting_structure": "a calculated one from the Materials Project"}, "ground_state": {"method": "r²SCAN", "program": "our DFT code", "energy_above_hull_meV_per_atom": 34, "magnetic_order": "none"}, "notes_on_the_results": {"notes": ["VASP then ran DD-RSH-CAM on three of the defect's structures and on the perfect cell, with the atoms held. Those are the states that were stable in r²SCAN or might become so, with any other spin that lay lowest in PBEsol but that neither of the two could hold, and the hybrid hasn't tested any other charge. The valence-band top is the perfect cell's highest level, moved by r²SCAN's step from its k-point to the true top, and the gap of 6.5 eV is DD-RSH-CAM's by our DFT code. DD-RSH-CAM's share of exact exchange falls from 100% at short range to 22% at long range, which is the inverse of the crystal's electronic permittivity, and is half way between at 0.3 Å. Where a band edge is made of d levels whose shell isn't full, DD-RSH-CAM's gap can be far too wide: by 1 to 3 eV in the monoxides from MnO to NiO (Liu et al., 2020, J. Phys.: Condens. Matter 32, 015502). In our tests it is 0.7 eV too wide in TiO₂, whose shell is empty, and in LiCoO₂, whose cobalt has no moment, it is 6.5 eV where HSE06 gives 4.2.", "As the Fermi level rises through the gap, the defect's charge goes from +2 to +1, then 0. (+2/+1) lies 5.34 eV above the valence-band top and 1.15 eV below the conduction-band bottom. (+1/0) isn't settled: at a charge of 0, a further electron may well be held like the one before it, but this method can't show by how much. It isn't known whether the defect can turn negative.", "Counting from the valence-band top, the study from r²SCAN's energies, in HSE06's gap of 5.4 eV, has (+2/+1) at 4.46 eV; (+1/0) not settled. That puts (+2/+1) 0.96 eV below HSE06's conduction-band bottom. That study's energy at a charge of +1 isn't plain r²SCAN's, whose self-interaction tends to spread a carrier. The trapped electron's energy is taken from its orbital, as calculated in the same structure without that carrier.", "At a charge of +2, it has 7 O at 2.18 to 2.35 Å, where Ba had 8 O at 2.66 to 2.71 Å (of which 1 O is now 3.24 Å away), and lies 0.3 Å off the site. At a charge of +1, with one unpaired electron and 90% of the atoms' spin on one Zr, it has 7 O at 2.28 to 2.53 Å, where Ba had 8 O at 2.66 to 2.71 Å (of which 1 O is now 3.10 Å away).", "With self-interaction taken out, the study in r²SCAN traps an electron 0.96 eV from the conduction-band bottom, at a charge of +1. Methods can differ by half an eV or more on such a carrier, even on one structure."], "on_the_method": {"known_error": "This sort of defect wasn't checked systematically, but donors' levels deeper than 0.1 eV were 0.4 eV from measured ones on average, and anion vacancies' 0.2 eV."}}, "run_times": {"this_property": ["Our DFT code, r²SCAN DFPT permittivity and Born charges with their ground state (25 atoms, 32 k-points, further k-points of its own for the field's response): 90 s on 4 vCPUs (Intel Xeon Platinum 8488C).", "Our DFT code, RPA@r²SCAN dielectric matrix at one q-point with its ground state (25 atoms, 4 k-points, 1,375 empty bands, 150 eV screening cutoff): 33 s on 16 vCPUs (AMD EPYC).", "Our DFT code, DD-RSH-CAM single point (25 atoms, 25 k-points): 40 s on 16 vCPUs (AMD EPYC).", "Our DFT code, DD-RSH-CAM's screened stand-in single point with band energies (25 atoms, 25 k-points, bands at 4 k-points): 2.0 min on 16 vCPUs (AMD EPYC).", "Our DFT code, r²SCAN single point (25 atoms, 32 k-points): 13 s on 4 vCPUs (Intel Xeon Platinum 8259CL).", "Our DFT code, HSE06 single point with band energies (25 atoms, 25 k-points, bands at 4 k-points): 82 s on 16 vCPUs (AMD EPYC).", "Our DFT code, r²SCAN single point with band energies (25 atoms, 81 k-points, bands at 4 k-points): 16 s on 4 vCPUs (AMD EPYC).", "Our DFT code, r²SCAN DFPT Γ-point phonons, permittivity and Born charges with their ground state (25 atoms, 32 k-points, further k-points of its own for the field's response): 55 s on 16 vCPUs (Intel Xeon).", "pydefect, finite-size charge corrections, 18 runs: 2 to 4 s each on 4 vCPUs, summing to 51 s.", "Its runs, timed or not, include those on the perfect crystal, and the semilocal search for the defect's structures."]}}